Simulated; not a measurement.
{"formula": "K2TeSe2", "space_group": "Cmc2_1", "property": "spin–orbit splittings at the band edges", "method": {"name": "r²SCAN with spin–orbit coupling", "program": "dft", "known_error": "In our tests on 11 semiconductors with no atom heavier than tellurium, r²SCAN's split-off energies were typically 5% under the measured ones (in Carrier and Wei, arXiv:cond-mat/0403409), while its gaps are usually too narrow, and its spin splittings have had only one test against measurement (Sakano et al., arXiv:1205.3005)."}, "notes": ["The bands, and so the gap, were made self-consistent with spin–orbit coupling, with no atom moved.", "Coordinates of k are in the reciprocal axes of the conventional cell.", "The remaining notes are on the crystal's structure and ground state.", "Without spin–orbit coupling, a narrow gap in r²SCAN+rVV10 of a compound of Sb, Te, Hg or Tl can be too wide as well as too narrow."], "structure": {"cell": {"a": 7.807, "b": 10.419, "c": 7.697}, "sites": [["K", "4a", 0, 0.0802, 0], ["K", "4a", 0, 0.3983, 0.1975], ["Te", "4a", 0, 0.2773, 0.6326], ["Se", "8b", 0.2519, 0.1556, 0.3388]], "relaxed_in": "r²SCAN+rVV10", "starting_structure": "a calculated one, made by putting other elements into a structure from the Materials Project or the Crystallography Open Database and relaxing it with the learned potential PET-OMat"}, "values": {"r²SCAN_gap_without_the_coupling_eV": 0.89, "r²SCAN_gap_with_the_coupling_eV": 0.85, "valence_top_at": "near k = (0.01, 1, 0.23)", "conduction_bottom_at": "near k = (0, 0.33, 0)", "valence_spin_splitting_meV": 1, "conduction_spin_splitting_meV": 14}, "ground_state": {"method": "r²SCAN+rVV10", "program": "dft", "energy_above_hull_meV_per_atom": 0, "magnetic_order": "none"}, "notes_on_the_results": {"notes": ["Without the coupling, neither edge is a threefold level that lies clear of the other bands, so no split-off energy is given.", "Spins at the valence edge: the band's two branches lie within 1 meV of each other. The edge lies 0.187 Å⁻¹ from the zone-boundary point k = (0, 1, 0), where time reversal makes them meet, and 151 meV higher than the band there. That is more than the splitting, so the edge has been moved by something else, and no linear coefficient describes it. Close to that point the band's branches part by 2αk, with α of 0.19 eV Å along [1 0 0], 0.05 along [0 1 0], and next to nothing at right angles to both, which doesn't count as the edge's.", "Spins at the conduction edge: the band's two branches lie 14 meV apart, with their spins along [1 0 0]. The edge is a valley away from the k-points at which time reversal makes them meet, so it has no linear coefficient. Of such points the band comes nearest to the edge at Γ, 21 meV higher, near which its branches part by 2αk, with α of 0.41 eV Å along [1 0 0] and next to nothing across it."]}, "run_times": {"this_property": ["r²SCAN single point, 2 runs (10 atoms): 7 s (36 k-points) and 15 s (128 k-points) on 4 vCPUs (Intel Xeon).", "r²SCAN single point with band energies (10 atoms, 72 k-points, bands at 77 k-points): 12 s on 16 vCPUs (Intel Xeon).", "r²SCAN single point with band energies, 2 runs (10 atoms, 72 k-points): 13 s (bands at 13 k-points) and 16 s (bands at 25 k-points) on 4 vCPUs (Intel Xeon).", "r²SCAN+SOC single point with band energies (10 atoms, 48 k-points, with a search for the band edges over many further k-points): 56 s on 16 vCPUs (Intel Xeon).", "Together these used 22 vCPU-minutes."]}}